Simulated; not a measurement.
{"formula": "Ca4ZrN4", "space_group": "P-1", "property": "electric field gradients and quadrupole couplings", "method": {"name": "r²SCAN", "program": "dft", "known_error": "In our tests on 74 crystals, 83 quadrupole couplings of various elements lay typically 10% from the measured ones, and within 25% four times in five, though small ones can be far off."}, "notes": ["The gradients are for atoms at rest. Vzz is the tensor's principal value of largest size. A coupling is the size of eQVzz/h, for the isotope's tabulated quadrupole moment Q (Stone, IAEA, INDC(NDS)-0833, 2021). A site's number counts its element's sites in the structure's order.", "The remaining notes are on the crystal's structure and ground state.", "The gap in r²SCAN is typically 20 to 30% too narrow, by our tests."], "caution": "Some of these results are doubtful; see the notes after them.", "values": {"sites": {"Ca1": {"Vzz_1e21_V_per_m2": 4.95, "asymmetry": 0.36, "isotope": "43Ca", "quadrupole_coupling_size_MHz": 4.88, "highest_NQR_line_MHz": 1.03}, "Ca2": {"Vzz_1e21_V_per_m2": -4.85, "asymmetry": 0.43, "isotope": "43Ca", "quadrupole_coupling_size_MHz": 4.79, "highest_NQR_line_MHz": 1.01}, "Ca3": {"Vzz_1e21_V_per_m2": -3.58, "asymmetry": 0.05, "isotope": "43Ca", "quadrupole_coupling_size_MHz": 3.53, "highest_NQR_line_MHz": 0.757}, "Ca4": {"Vzz_1e21_V_per_m2": 4.45, "asymmetry": 0.17, "isotope": "43Ca", "quadrupole_coupling_size_MHz": 4.39, "highest_NQR_line_MHz": 0.937}, "Zr": {"Vzz_1e21_V_per_m2": -8.43, "asymmetry": 0.19, "isotope": "91Zr", "quadrupole_coupling_size_MHz": 35.9, "highest_NQR_line_MHz": 10.7}, "N1": {"Vzz_1e21_V_per_m2": -1.98, "asymmetry": 0.63, "Vzz_axis": "at 18° to its shortest bond (to Zr)", "isotope": "14N", "quadrupole_coupling_size_MHz": 0.98, "highest_NQR_line_MHz": 0.89}, "N2": {"Vzz_1e21_V_per_m2": -2.07, "asymmetry": 0.49, "Vzz_axis": "at 23° to its shortest bond (to Zr)", "isotope": "14N", "quadrupole_coupling_size_MHz": 1.02, "highest_NQR_line_MHz": 0.895}, "N3": {"Vzz_1e21_V_per_m2": -2.06, "asymmetry": 0.8, "Vzz_axis": "at 20° to its shortest bond (to Zr)", "isotope": "14N", "quadrupole_coupling_size_MHz": 1.02, "highest_NQR_line_MHz": 0.966}, "N4": {"Vzz_1e21_V_per_m2": -2.9, "asymmetry": 0.26, "Vzz_axis": "towards a neighbouring Zr", "isotope": "14N", "quadrupole_coupling_size_MHz": 1.43, "highest_NQR_line_MHz": 1.17}}}, "structure": {"cell": {"a": 6.119, "b": 6.119, "c": 9.286, "alpha": 84.52, "beta": 70.74, "gamma": 68.5}, "sites": [["Ca", "2i", 0.0379, 0.248, 0.4049], ["Ca", "2i", 0.2624, 0.2439, 0.9936], ["Ca", "2i", 0.3137, 0.7291, 0.8049], ["Ca", "2i", 0.4498, 0.263, 0.5743], ["Zr", "2i", 0.1074, 0.7202, 0.2348], ["N", "2i", 0.0761, 0.4883, 0.8019], ["N", "2i", 0.1853, 0.0139, 0.6154], ["N", "2i", 0.303, 0.5138, 0.3792], ["N", "2i", 0.3106, 0.8439, 0.0432]], "relaxed_in": "r²SCAN", "starting_structure": "a calculated one from the Materials Project"}, "ground_state": {"method": "r²SCAN", "program": "dft", "energy_above_hull_meV_per_atom": 0, "magnetic_order": "none"}, "notes_on_the_results": {"notes": ["By Löwdin's projections, N2's p orbital along the axis of Vzz holds 1.46 electrons, and the two across it 1.43 each on average; N3's p orbital along the axis of Vzz holds 1.46 electrons, and the two across it 1.43 each on average; N4's p orbital along the axis of Vzz holds 1.46 electrons, and the two across it 1.42 each on average. These counts move charge from anions to cations, so they compare only between sites with like neighbours, and to about 0.03 electron. In our tests an imbalance of under 0.2 electron followed the gradient poorly.", "Where the asymmetry is near 1, Vzz's sign and axis say little."]}, "run_times": {"this_property": ["r²SCAN single point with electric field gradients (18 atoms, 140 k-points): 13 s on 16 vCPUs (AMD EPYC).", "r²SCAN single point (18 atoms, 140 k-points): 20 s on 16 vCPUs (AMD EPYC).", "Together these used 8.8 vCPU-minutes."]}}